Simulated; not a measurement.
{"formula": "MgCo3FeO8", "space_group": "C2/m", "property": "band gap", "method": {"name": "HSE06, without phonons or spin–orbit coupling", "program": "dft", "known_error": "In our tests on 44 magnetic insulators of 3d metals, HSE06 missed the measured gap, mostly an edge of absorption, by 0.7 eV on average, and was usually too wide."}, "notes": ["Those differ slightly, which adds to the error of any difference between the runs, and can by itself fail a check.", "Whether the gap is direct is judged in the zone of the magnetic cell, which is twice as large as the crystal's primitive cell and folds its bands.", "Excitations within a partly filled d shell can absorb light far below this gap.", "The remaining notes are on the crystal's structure and ground state.", "r²SCAN+U can choose the wrong magnetic order, or give one to a crystal that really has none."], "caution": "The crystal's structure or ground state is in some doubt; see the notes after the results.", "values": {"band_gap_eV": 2.5, "gap_type": "indirect, but nearly direct", "least_direct_gap_eV": 2.52, "sizes_of_the_largest_moments_within_atomic_spheres_μB": {"Fe": 4.07, "Co": 1.04, "O": 0.12}}, "structure": {"cell": {"a": 9.876, "b": 5.685, "c": 5.837, "beta": 123.64}, "sites": [["Mg", "2a", 0, 0, 0], ["Co", "2c", 0, 0, 0.5], ["Co", "4f", 0.25, 0.25, 0.5], ["Fe", "2d", 0, 0.5, 0.5], ["O", "4i", 0.2317, 0, 0.6902], ["O", "4i", 0.2542, 0, 0.2898], ["O", "8j", 0.0219, 0.2375, 0.292]], "relaxed_in": "r²SCAN+U (U = 2.3 eV on Co and 2.5 eV on Fe)", "starting_structure": "a calculated one from the Materials Project"}, "ground_state": {"method": "r²SCAN+U", "program": "dft", "energy_above_hull_meV_per_atom": 99, "band_gap_eV": 1.42, "magnetic_order": "antiferromagnetic", "kind_of_order_is_decided_in_this_method": false}, "notes_on_the_results": {"notes": ["The remaining notes are on the crystal's structure and ground state.", "The crystal's structure is within 0.1 Å of space group R-3m.", "The magnetic order is undecided, since the lowest states are too close to rank with confidence.", "The gap depends on the order: in r²SCAN+U, though by rougher runs, another state, with a net moment of 5.0 μB per formula unit, has a gap that is about 0.3 eV narrower."]}, "run_times": {"this_property": ["HSE06 single point with band energies (26 atoms, 24 k-points, bands at 6 k-points, spin-polarised): 2.4 min on 16 vCPUs (Intel Xeon).", "PBEsol+U single point (26 atoms, 12 k-points, spin-polarised): 21 s on 4 vCPUs (Intel Xeon).", "PBEsol+U single point (26 atoms, 12 k-points, spin-polarised): 10 s on 16 vCPUs (Intel Xeon).", "PBEsol+U search for the lowest filling of the orbitals (26 atoms, 12 k-points, spin-polarised, light settings): 2.9 min on 4 vCPUs (Intel Xeon).", "HSE06 single point with band energies (26 atoms, 24 k-points, bands at 6 k-points, spin-polarised): 11 min on 16 vCPUs (Intel Xeon).", "Together these used 3.8 vCPU-hours."]}}